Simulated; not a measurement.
{"formula": "Cu3SiS4", "space_group": "I-42m", "property": "relaxed structure and formation energy", "method": {"name": "r²SCAN", "program": "dft", "known_error": "On compounds other than oxides and halides in our tests, it missed measured formation enthalpies by 0.06 eV per atom and volumes by 1.6% on average. Its competing phases and elements may have used one too. Put on one zero, their energies agreed within 0.13 meV per atom in nine of ten, but about one magnetic run in fifty ended in another state."}, "notes": ["A learned potential took the relaxation's first steps, and DFT finished it. No distortion of lower symmetry was looked for, except any that an order of spins or orbitals brings, so the crystal may be unstable against one.", "The hull is built from a list of measured and predicted phases of these elements, in the same method. Most of those were relaxed by a learned potential and then loosely by DFT, which in a few left the potential's cell as it was.", "In our tests the cohesive energies of 22 transition metals missed by 0.4 eV per atom on average, and a compound carries its elements' errors in proportion.", "The states at the Fermi level are averaged over about 0.1 eV.", "A label such as Cu1 counts that element's sites, in the structure's order.", "The formation energy is relative to fcc Cu, diamond Si and orthorhombic S₈."], "caution": "Some of these results are doubtful; see the notes after them.", "values": {"formation_energy_eV_per_atom": -0.536, "energy_above_hull_meV_per_atom": 0, "cohesive_energy_eV_per_atom": 4.06, "band_gap_eV": 0.0, "states_at_fermi_level_per_eV_per_atom": 0.83, "unenhanced_sommerfeld_coefficient_mJ_per_K2_per_mol_of_atoms": 1.95, "density_g_per_cm3": 4.14, "volume_Å3_per_atom": 17.42, "magnetic_order": "none", "list_of_orders": [{"order": "parallel spins", "energy_meV_per_magnetic_atom": -0.7}, {"order": "no moments", "energy_meV_per_magnetic_atom": 0}], "dimensions_of_bonding": 3, "is_polar": false, "nearest_neighbours_Å": {"Si–S": 2.15, "Cu–S": 2.27}, "neighbours": {"Cu1": "4 S at 2.29 Å [CuS₄ tetrahedron, angles 107 to 114°]", "Cu2": "4 S at 2.27 Å [CuS₄ tetrahedron]", "Si": "4 S at 2.15 Å [SiS₄ tetrahedron]", "S": "1 Si at 2.15 Å and 3 Cu (2 at 2.27 and 1 at 2.29 Å)"}, "shortest_distances_of_other_pairs_Å": {"Cu–Cu": 3.66, "Cu–Si": 3.66}, "lowest_mixture_of_other_formulas": [{"formula": "Cu5Si2S7", "space_group": "C2", "share_of_atoms": 0.875, "formation_energy_eV_per_atom": -0.55, "structure_is_by_analogy": true}, {"formula": "CuS", "space_group": "R-3m", "share_of_atoms": 0.125, "formation_energy_eV_per_atom": -0.293, "structure_is_from": "our own calculations"}], "energy_above_that_mixture_meV_per_atom": -18}, "structure": {"cell": {"a": 5.187, "c": 10.357}, "sites": [["Cu", "2a", 0, 0, 0], ["Cu", "4d", 0, 0.5, 0.25], ["Si", "2b", 0, 0, 0.5], ["S", "8i", 0.2386, 0.2386, 0.379]], "relaxed_in": "r²SCAN", "before_relaxation": {"source": "a calculated one from the Alexandria database", "space_group": "I-42m", "cell": {"a": 5.229, "c": 10.438}, "sites": [["Cu", "2a", 0, 0, 0], ["Cu", "4d", 0, 0.5, 0.25], ["Si", "2b", 0, 0, 0.5], ["S", "8i", 0.2384, 0.2384, 0.3792]]}}, "notes_on_the_results": {"notes": ["Through its 4 S, each Cu shares corners with 8 Cu (Cu–S–Cu 107 to 108°) and 4 Si. Through its 4 S, Si shares corners with 12 Cu.", "The Cu₅Si₂S₇ in the mixture lies 8 meV per atom below a measured form, which is in space group Cc (COD 2107232).", "The CuS in the mixture lies 8 meV per atom below a measured form, which is in space group P6_3/mmc (COD 9009723).", "Learned potentials relaxed some other structures of this formula and put them higher, and DFT didn't calculate them. The nearest is in space group C2/m, and is estimated to lie about 95 meV per atom higher.", "The relaxed crystal is itself among the listed phases, one from Alexandria.", "This is the lowest state found from eight collinear starts. The list's distances and energies, per Cu, are from rougher runs with fewer k-points, on the structure relaxed from parallel spins. With the two compared states relaxed and with the full k-points, the lowest of them loses its moments."]}, "run_times": {"relaxation_and_ground_state": ["The learned potential PET-MAD, first guess at the structure, which DFT may not use (8 atoms): 10 s on 4 vCPUs (Intel Xeon).", "r²SCAN single point, 13 runs (8 atoms): from 7 s (256 k-points, light settings) to 47 s (600 k-points, spin-polarised) on 4 vCPUs (AMD EPYC), summing to 4.9 min.", "r²SCAN single point, 3 runs (16 atoms, 128 k-points, spin-polarised, light settings): 15 to 18 s each on 16 vCPUs (AMD EPYC), summing to 50 s.", "r²SCAN relaxation (8 atoms, 245 k-points, 5 steps): 18 s on 4 vCPUs (AMD EPYC).", "r²SCAN single point with band energies (8 atoms, 400 k-points, bands at 153 k-points): 28 s on 4 vCPUs (AMD EPYC).", "Together these used 37 vCPU-minutes."]}}